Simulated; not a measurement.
{"series": "On α-AlF₃(01-12) at its sixfold site, one Al atom takes one Cl after another", "what_changes": "their number", "about": "These values are gathered from the members' own records, and the series may have further members that aren't given here. A pair of members is compared in the methods that have both. The methods disagree on it if two put it in opposite orders, each by more than any stated margin, and it's otherwise too close to tell if one is within that margin. Signs are counted likewise. A percentage is null where the mean size is within the margin. Agreement between methods doesn't show that they're right.", "quantities": [{"quantity": "the energy to take up the last ligand from its acid, in eV", "methods_and_checks": ["A model of a step in thermal atomic layer etching. Materials and reagents are varied systematically, so this pair needn't be a known or workable etch. Each value is the energy of its equation's right side less the left, so a large positive one is a very unfavourable step. What isn't in square brackets is a gas. Each gas is the one written molecule, though some would condense or form dimers, as those of Al and Ga do strongly. Plane-wave PAW DFT, with no zero-point terms. Learned potentials proposed the structures, r²SCAN+rVV10 converged them, and any other method is a single point on those. RPBE has no dispersion term, so can put a state that dispersion binds, as it does a large adsorbed molecule, far too high. This sort missed our check against the temperatures at which chlorosilanes and TiCl₄ begin to etch fluoride powders, which tests only an order. Over 17 cases, the energy of an atom's whole removal from one flat face in r²SCAN+rVV10 put 28 of 38 like pairs (74%) in the measured order, where the mark was 75% and chance gives 50%. Those cases rest on seven slabs, and no other ligand or sort of surface was tested. With two or more ligands on the atom, one search alone can miss a far lower form. "], "members": [{"member": "1", "note": "[surface] + HCl → [Al with 1 Cl] + HF.", "r²SCAN+rVV10": 0.35, "HSE06-D3(BJ)": 0.25, "rev-vdW-DF2": 0.35, "RPBE": 0.42, "ωB97M-V": 0.31}, {"member": "2", "note": "[Al with 1 Cl] + HCl → [Al with 2 Cl] + HF. By a learned potential, the surface with 2 Cl on its Al atom and 2 F fewer is metastable by about 0.6 eV.", "r²SCAN+rVV10": 0.89, "HSE06-D3(BJ)": 0.81, "rev-vdW-DF2": 0.87, "RPBE": 1.16, "ωB97M-V": 0.85}, {"member": "3", "note": "[Al with 2 Cl] + HCl → [Al with 3 Cl] + HF. With 3 Cl, 1 Cl lies under the surface, and no way there was calculated. So that state's energy isn't that of binding on top. By a learned potential, the surface with 3 Cl on its Al atom and 3 F fewer is metastable by about 0.9 eV.", "r²SCAN+rVV10": 1.34, "HSE06-D3(BJ)": 1.06, "rev-vdW-DF2": 1.16, "RPBE": 1.05, "ωB97M-V": 1.23}], "agreement": {"margin": 0.03, "all methods but RPBE": {"on_each_member's_sign": {"agree": 3, "disagree": 0}, "on_each_pair's_order": {"agree": 3, "disagree": 0}}, "all methods": {"on_each_member's_sign": {"agree": 3, "disagree": 0}, "on_each_pair's_order": {"agree": 2, "disagree": 1}}, "HSE06-D3(BJ) against r²SCAN+rVV10": {"on_each_member's_sign": {"agree": 3, "disagree": 0}, "on_each_pair's_order": {"agree": 3, "disagree": 0}, "mean_difference": -0.153, "mean_absolute_difference_as_percent_of_the_mean_size": 17.8, "mean_absolute_difference_in_changes_between_members_as_percent_of_their_mean_size": 20.2}, "rev-vdW-DF2 against r²SCAN+rVV10": {"on_each_member's_sign": {"agree": 3, "disagree": 0}, "on_each_pair's_order": {"agree": 3, "disagree": 0}, "mean_difference": -0.0667, "mean_absolute_difference_as_percent_of_the_mean_size": 7.8, "mean_absolute_difference_in_changes_between_members_as_percent_of_their_mean_size": 18.2}, "ωB97M-V against r²SCAN+rVV10": {"on_each_member's_sign": {"agree": 3, "disagree": 0}, "on_each_pair's_order": {"agree": 3, "disagree": 0}, "mean_difference": -0.0633, "mean_absolute_difference_as_percent_of_the_mean_size": 7.4, "mean_absolute_difference_in_changes_between_members_as_percent_of_their_mean_size": 7.1}, "RPBE against r²SCAN+rVV10": {"on_each_member's_sign": {"agree": 3, "disagree": 0}, "on_each_pair's_order": {"agree": 2, "disagree": 1}, "mean_difference": 0.0167, "mean_absolute_difference_as_percent_of_the_mean_size": 24.4, "mean_absolute_difference_in_changes_between_members_as_percent_of_their_mean_size": 56.6}}}, {"quantity": "the energy for the atom to leave with its ligands, in eV", "methods_and_checks": ["A model of a step in thermal atomic layer etching. Materials and reagents are varied systematically, so this pair needn't be a known or workable etch. Each value is the energy of its equation's right side less the left, so a large positive one is a very unfavourable step. What isn't in square brackets is a gas. Each gas is the one written molecule, though some would condense or form dimers, as those of Al and Ga do strongly. Plane-wave PAW DFT, with no zero-point terms. Learned potentials proposed the structures, r²SCAN+rVV10 converged them, and any other method is a single point on those. RPBE has no dispersion term, so can put a state that dispersion binds, as it does a large adsorbed molecule, far too high. This sort missed our check against the temperatures at which chlorosilanes and TiCl₄ begin to etch fluoride powders, which tests only an order. Over 17 cases, the energy of an atom's whole removal from one flat face in r²SCAN+rVV10 put 28 of 38 like pairs (74%) in the measured order, where the mark was 75% and chance gives 50%. Those cases rest on seven slabs, and no other ligand or sort of surface was tested. With two or more ligands on the atom, one search alone can miss a far lower form. "], "members": [{"member": "1", "note": "[Al with 1 Cl] → [vacancy] + AlF₂Cl. In r²SCAN+rVV10 the vacancy can heal by 0.8 eV.", "r²SCAN+rVV10": 5.62, "HSE06-D3(BJ)": 5.21, "rev-vdW-DF2": 4.7, "RPBE": 3.1, "ωB97M-V": 5.42}, {"member": "2", "note": "[Al with 2 Cl] → [vacancy] + AlFCl₂. By a learned potential, the surface with 2 Cl on its Al atom and 2 F fewer is metastable by about 0.6 eV. In r²SCAN+rVV10 the vacancy can heal by 0.8 eV.", "r²SCAN+rVV10": 4.96, "HSE06-D3(BJ)": 4.55, "rev-vdW-DF2": 4.07, "RPBE": 2.14, "ωB97M-V": 4.79}, {"member": "3", "note": "[Al with 3 Cl] → [vacancy] + AlCl₃. With 3 Cl, 1 Cl lies under the surface, and no way there was calculated. So that state's energy isn't that of binding on top. By a learned potential, the surface with 3 Cl on its Al atom and 3 F fewer is metastable by about 0.9 eV. In r²SCAN+rVV10 the vacancy can heal by 0.8 eV.", "r²SCAN+rVV10": 3.85, "HSE06-D3(BJ)": 3.65, "rev-vdW-DF2": 3.16, "RPBE": 1.31, "ωB97M-V": 3.79}], "agreement": {"margin": 0.03, "all methods but RPBE": {"on_each_member's_sign": {"agree": 3, "disagree": 0}, "on_each_pair's_order": {"agree": 3, "disagree": 0}}, "all methods": {"on_each_member's_sign": {"agree": 3, "disagree": 0}, "on_each_pair's_order": {"agree": 3, "disagree": 0}}, "HSE06-D3(BJ) against r²SCAN+rVV10": {"on_each_member's_sign": {"agree": 3, "disagree": 0}, "on_each_pair's_order": {"agree": 3, "disagree": 0}, "mean_difference": -0.34, "mean_absolute_difference_as_percent_of_the_mean_size": 7.1, "mean_absolute_difference_in_changes_between_members_as_percent_of_their_mean_size": 11.9}, "rev-vdW-DF2 against r²SCAN+rVV10": {"on_each_member's_sign": {"agree": 3, "disagree": 0}, "on_each_pair's_order": {"agree": 3, "disagree": 0}, "mean_difference": -0.833, "mean_absolute_difference_as_percent_of_the_mean_size": 17.3, "mean_absolute_difference_in_changes_between_members_as_percent_of_their_mean_size": 13.0}, "ωB97M-V against r²SCAN+rVV10": {"on_each_member's_sign": {"agree": 3, "disagree": 0}, "on_each_pair's_order": {"agree": 3, "disagree": 0}, "mean_difference": -0.143, "mean_absolute_difference_as_percent_of_the_mean_size": 3.0, "mean_absolute_difference_in_changes_between_members_as_percent_of_their_mean_size": 7.9}, "RPBE against r²SCAN+rVV10": {"on_each_member's_sign": {"agree": 3, "disagree": 0}, "on_each_pair's_order": {"agree": 3, "disagree": 0}, "mean_difference": -2.63, "mean_absolute_difference_as_percent_of_the_mean_size": 54.6, "mean_absolute_difference_in_changes_between_members_as_percent_of_their_mean_size": 16.9}}}, {"quantity": "the energy of the whole removal from this site, in eV", "methods_and_checks": ["A model of a step in thermal atomic layer etching. Materials and reagents are varied systematically, so this pair needn't be a known or workable etch. Each value is the energy of its equation's right side less the left, so a large positive one is a very unfavourable step. What isn't in square brackets is a gas. Each gas is the one written molecule, though some would condense or form dimers, as those of Al and Ga do strongly. Plane-wave PAW DFT, with no zero-point terms. Learned potentials proposed the structures, r²SCAN+rVV10 converged them, and any other method is a single point on those. RPBE has no dispersion term, so can put a state that dispersion binds, as it does a large adsorbed molecule, far too high. This sort missed our check against the temperatures at which chlorosilanes and TiCl₄ begin to etch fluoride powders, which tests only an order. Over 17 cases, the energy of an atom's whole removal from one flat face in r²SCAN+rVV10 put 28 of 38 like pairs (74%) in the measured order, where the mark was 75% and chance gives 50%. Those cases rest on seven slabs, and no other ligand or sort of surface was tested. With two or more ligands on the atom, one search alone can miss a far lower form. "], "members": [{"member": "1", "note": "[surface] + HCl → [vacancy] + AlF₂Cl + HF. In r²SCAN+rVV10 the vacancy can heal by 0.8 eV.", "r²SCAN+rVV10": 5.97, "HSE06-D3(BJ)": 5.46, "rev-vdW-DF2": 5.05, "RPBE": 3.51, "ωB97M-V": 5.73}, {"member": "2", "note": "[surface] + 2 HCl → [vacancy] + AlFCl₂ + 2 HF. In r²SCAN+rVV10 the vacancy can heal by 0.8 eV.", "r²SCAN+rVV10": 6.2, "HSE06-D3(BJ)": 5.61, "rev-vdW-DF2": 5.29, "RPBE": 3.72, "ωB97M-V": 5.95}, {"member": "3", "note": "[surface] + 3 HCl → [vacancy] + AlCl₃ + 3 HF. In r²SCAN+rVV10 the vacancy can heal by 0.8 eV.", "r²SCAN+rVV10": 6.43, "HSE06-D3(BJ)": 5.77, "rev-vdW-DF2": 5.53, "RPBE": 3.94, "ωB97M-V": 6.18}], "agreement": {"margin": 0.03, "all methods but RPBE": {"on_each_member's_sign": {"agree": 3, "disagree": 0}, "on_each_pair's_order": {"agree": 3, "disagree": 0}}, "all methods": {"on_each_member's_sign": {"agree": 3, "disagree": 0}, "on_each_pair's_order": {"agree": 3, "disagree": 0}}, "HSE06-D3(BJ) against r²SCAN+rVV10": {"on_each_member's_sign": {"agree": 3, "disagree": 0}, "on_each_pair's_order": {"agree": 3, "disagree": 0}, "mean_difference": -0.587, "mean_absolute_difference_as_percent_of_the_mean_size": 9.5, "mean_absolute_difference_in_changes_between_members_as_percent_of_their_mean_size": 32.6}, "rev-vdW-DF2 against r²SCAN+rVV10": {"on_each_member's_sign": {"agree": 3, "disagree": 0}, "on_each_pair's_order": {"agree": 3, "disagree": 0}, "mean_difference": -0.91, "mean_absolute_difference_as_percent_of_the_mean_size": 14.7, "mean_absolute_difference_in_changes_between_members_as_percent_of_their_mean_size": 4.3}, "ωB97M-V against r²SCAN+rVV10": {"on_each_member's_sign": {"agree": 3, "disagree": 0}, "on_each_pair's_order": {"agree": 3, "disagree": 0}, "mean_difference": -0.247, "mean_absolute_difference_as_percent_of_the_mean_size": 4.0, "mean_absolute_difference_in_changes_between_members_as_percent_of_their_mean_size": 2.2}, "RPBE against r²SCAN+rVV10": {"on_each_member's_sign": {"agree": 3, "disagree": 0}, "on_each_pair's_order": {"agree": 3, "disagree": 0}, "mean_difference": -2.48, "mean_absolute_difference_as_percent_of_the_mean_size": 39.9, "mean_absolute_difference_in_changes_between_members_as_percent_of_their_mean_size": 6.5}}}, {"quantity": "the energy of the whole removal from the bulk crystal, in eV", "methods_and_checks": ["A model of a step in thermal atomic layer etching. Materials and reagents are varied systematically, so this pair needn't be a known or workable etch. Each value is the energy of its equation's right side less the left, so a large positive one is a very unfavourable step. What isn't in square brackets is a gas. Each gas is the one written molecule, though some would condense or form dimers, as those of Al and Ga do strongly. Plane-wave PAW DFT, with no zero-point terms. Learned potentials proposed the structures, r²SCAN+rVV10 converged them, and any other method is a single point on those. RPBE has no dispersion term, so can put a state that dispersion binds, as it does a large adsorbed molecule, far too high. This sort missed our check against the temperatures at which chlorosilanes and TiCl₄ begin to etch fluoride powders, which tests only an order. Over 17 cases, the energy of an atom's whole removal from one flat face in r²SCAN+rVV10 put 28 of 38 like pairs (74%) in the measured order, where the mark was 75% and chance gives 50%. Those cases rest on seven slabs, and no other ligand or sort of surface was tested. With two or more ligands on the atom, one search alone can miss a far lower form. "], "members": [{"member": "1", "note": "[Al's share of the crystal] + HCl → AlF₂Cl + HF.", "r²SCAN+rVV10": 3.64, "HSE06-D3(BJ)": 3.29, "rev-vdW-DF2": 3.07, "RPBE": 2.01, "ωB97M-V": 3.46}, {"member": "2", "note": "[Al's share of the crystal] + 2 HCl → AlFCl₂ + 2 HF.", "r²SCAN+rVV10": 3.87, "HSE06-D3(BJ)": 3.45, "rev-vdW-DF2": 3.31, "RPBE": 2.21, "ωB97M-V": 3.68}, {"member": "3", "note": "[Al's share of the crystal] + 3 HCl → AlCl₃ + 3 HF.", "r²SCAN+rVV10": 4.1, "HSE06-D3(BJ)": 3.6, "rev-vdW-DF2": 3.55, "RPBE": 2.43, "ωB97M-V": 3.91}], "agreement": {"margin": 0.03, "all methods but RPBE": {"on_each_member's_sign": {"agree": 3, "disagree": 0}, "on_each_pair's_order": {"agree": 3, "disagree": 0}}, "all methods": {"on_each_member's_sign": {"agree": 3, "disagree": 0}, "on_each_pair's_order": {"agree": 3, "disagree": 0}}, "HSE06-D3(BJ) against r²SCAN+rVV10": {"on_each_member's_sign": {"agree": 3, "disagree": 0}, "on_each_pair's_order": {"agree": 3, "disagree": 0}, "mean_difference": -0.423, "mean_absolute_difference_as_percent_of_the_mean_size": 10.9, "mean_absolute_difference_in_changes_between_members_as_percent_of_their_mean_size": 32.6}, "rev-vdW-DF2 against r²SCAN+rVV10": {"on_each_member's_sign": {"agree": 3, "disagree": 0}, "on_each_pair's_order": {"agree": 3, "disagree": 0}, "mean_difference": -0.56, "mean_absolute_difference_as_percent_of_the_mean_size": 14.5, "mean_absolute_difference_in_changes_between_members_as_percent_of_their_mean_size": 4.3}, "ωB97M-V against r²SCAN+rVV10": {"on_each_member's_sign": {"agree": 3, "disagree": 0}, "on_each_pair's_order": {"agree": 3, "disagree": 0}, "mean_difference": -0.187, "mean_absolute_difference_as_percent_of_the_mean_size": 4.8, "mean_absolute_difference_in_changes_between_members_as_percent_of_their_mean_size": 2.2}, "RPBE against r²SCAN+rVV10": {"on_each_member's_sign": {"agree": 3, "disagree": 0}, "on_each_pair's_order": {"agree": 3, "disagree": 0}, "mean_difference": -1.65, "mean_absolute_difference_as_percent_of_the_mean_size": 42.7, "mean_absolute_difference_in_changes_between_members_as_percent_of_their_mean_size": 8.7}}}, {"quantity": "the energy to take up the last ligand from another reagent, in eV", "methods_and_checks": ["A model of a step in thermal atomic layer etching. Materials and reagents are varied systematically, so this pair needn't be a known or workable etch. Each value is the energy of its equation's right side less the left, so a large positive one is a very unfavourable step. What isn't in square brackets is a gas. Each gas is the one written molecule, though some would condense or form dimers, as those of Al and Ga do strongly. Plane-wave PAW DFT, with no zero-point terms. Learned potentials proposed the structures, r²SCAN+rVV10 converged them, and any other method is a single point on those. RPBE has no dispersion term, so can put a state that dispersion binds, as it does a large adsorbed molecule, far too high. This sort missed our check against the temperatures at which chlorosilanes and TiCl₄ begin to etch fluoride powders, which tests only an order. Over 17 cases, the energy of an atom's whole removal from one flat face in r²SCAN+rVV10 put 28 of 38 like pairs (74%) in the measured order, where the mark was 75% and chance gives 50%. Those cases rest on seven slabs, and no other ligand or sort of surface was tested. With two or more ligands on the atom, one search alone can miss a far lower form. "], "members": [{"member": "1", "note": "[surface] + SiCl₄ → [Al with 1 Cl] + SiFCl₃.", "r²SCAN+rVV10": -0.19, "HSE06-D3(BJ)": -0.18, "rev-vdW-DF2": -0.13, "RPBE": -0.04, "ωB97M-V": -0.21}, {"member": "2", "note": "[Al with 1 Cl] + SiCl₄ → [Al with 2 Cl] + SiFCl₃. By a learned potential, the surface with 2 Cl on its Al atom and 2 F fewer is metastable by about 0.6 eV.", "r²SCAN+rVV10": 0.34, "HSE06-D3(BJ)": 0.37, "rev-vdW-DF2": 0.39, "RPBE": 0.7, "ωB97M-V": 0.33}, {"member": "3", "note": "[Al with 2 Cl] + SiCl₄ → [Al with 3 Cl] + SiFCl₃. With 3 Cl, 1 Cl lies under the surface, and no way there was calculated. So that state's energy isn't that of binding on top. By a learned potential, the surface with 3 Cl on its Al atom and 3 F fewer is metastable by about 0.9 eV.", "r²SCAN+rVV10": 0.79, "HSE06-D3(BJ)": 0.63, "rev-vdW-DF2": 0.68, "RPBE": 0.58, "ωB97M-V": 0.71}], "agreement": {"margin": 0.03, "all methods but RPBE": {"on_each_member's_sign": {"agree": 3, "disagree": 0}, "on_each_pair's_order": {"agree": 3, "disagree": 0}}, "all methods": {"on_each_member's_sign": {"agree": 3, "disagree": 0}, "on_each_pair's_order": {"agree": 2, "disagree": 1}}, "HSE06-D3(BJ) against r²SCAN+rVV10": {"on_each_member's_sign": {"agree": 3, "disagree": 0}, "on_each_pair's_order": {"agree": 3, "disagree": 0}, "mean_difference": -0.04, "mean_absolute_difference_as_percent_of_the_mean_size": 15.2, "mean_absolute_difference_in_changes_between_members_as_percent_of_their_mean_size": 19.4}, "rev-vdW-DF2 against r²SCAN+rVV10": {"on_each_member's_sign": {"agree": 3, "disagree": 0}, "on_each_pair's_order": {"agree": 3, "disagree": 0}, "mean_difference": 0.0, "mean_absolute_difference_as_percent_of_the_mean_size": 16.7, "mean_absolute_difference_in_changes_between_members_as_percent_of_their_mean_size": 17.3}, "ωB97M-V against r²SCAN+rVV10": {"on_each_member's_sign": {"agree": 3, "disagree": 0}, "on_each_pair's_order": {"agree": 3, "disagree": 0}, "mean_difference": -0.0367, "mean_absolute_difference_as_percent_of_the_mean_size": 8.3, "mean_absolute_difference_in_changes_between_members_as_percent_of_their_mean_size": 7.1}, "RPBE against r²SCAN+rVV10": {"on_each_member's_sign": {"agree": 3, "disagree": 0}, "on_each_pair's_order": {"agree": 2, "disagree": 1}, "mean_difference": 0.1, "mean_absolute_difference_as_percent_of_the_mean_size": 54.5, "mean_absolute_difference_in_changes_between_members_as_percent_of_their_mean_size": 58.2}}}, {"quantity": "the energy of the whole removal from this site by that reagent, in eV", "methods_and_checks": ["A model of a step in thermal atomic layer etching. Materials and reagents are varied systematically, so this pair needn't be a known or workable etch. Each value is the energy of its equation's right side less the left, so a large positive one is a very unfavourable step. What isn't in square brackets is a gas. Each gas is the one written molecule, though some would condense or form dimers, as those of Al and Ga do strongly. Plane-wave PAW DFT, with no zero-point terms. Learned potentials proposed the structures, r²SCAN+rVV10 converged them, and any other method is a single point on those. RPBE has no dispersion term, so can put a state that dispersion binds, as it does a large adsorbed molecule, far too high. This sort missed our check against the temperatures at which chlorosilanes and TiCl₄ begin to etch fluoride powders, which tests only an order. Over 17 cases, the energy of an atom's whole removal from one flat face in r²SCAN+rVV10 put 28 of 38 like pairs (74%) in the measured order, where the mark was 75% and chance gives 50%. Those cases rest on seven slabs, and no other ligand or sort of surface was tested. With two or more ligands on the atom, one search alone can miss a far lower form. "], "members": [{"member": "1", "note": "[surface] + SiCl₄ → [vacancy] + AlF₂Cl + SiFCl₃. In r²SCAN+rVV10 the vacancy can heal by 0.8 eV.", "r²SCAN+rVV10": 5.43, "HSE06-D3(BJ)": 5.02, "rev-vdW-DF2": 4.57, "RPBE": 3.05, "ωB97M-V": 5.21}, {"member": "2", "note": "[surface] + 2 SiCl₄ → [vacancy] + AlFCl₂ + 2 SiFCl₃. In r²SCAN+rVV10 the vacancy can heal by 0.8 eV.", "r²SCAN+rVV10": 5.11, "HSE06-D3(BJ)": 4.74, "rev-vdW-DF2": 4.33, "RPBE": 2.8, "ωB97M-V": 4.91}, {"member": "3", "note": "[surface] + 3 SiCl₄ → [vacancy] + AlCl₃ + 3 SiFCl₃. In r²SCAN+rVV10 the vacancy can heal by 0.8 eV.", "r²SCAN+rVV10": 4.8, "HSE06-D3(BJ)": 4.46, "rev-vdW-DF2": 4.1, "RPBE": 2.55, "ωB97M-V": 4.61}], "agreement": {"margin": 0.03, "all methods but RPBE": {"on_each_member's_sign": {"agree": 3, "disagree": 0}, "on_each_pair's_order": {"agree": 3, "disagree": 0}}, "all methods": {"on_each_member's_sign": {"agree": 3, "disagree": 0}, "on_each_pair's_order": {"agree": 3, "disagree": 0}}, "HSE06-D3(BJ) against r²SCAN+rVV10": {"on_each_member's_sign": {"agree": 3, "disagree": 0}, "on_each_pair's_order": {"agree": 3, "disagree": 0}, "mean_difference": -0.373, "mean_absolute_difference_as_percent_of_the_mean_size": 7.3, "mean_absolute_difference_in_changes_between_members_as_percent_of_their_mean_size": 11.1}, "rev-vdW-DF2 against r²SCAN+rVV10": {"on_each_member's_sign": {"agree": 3, "disagree": 0}, "on_each_pair's_order": {"agree": 3, "disagree": 0}, "mean_difference": -0.78, "mean_absolute_difference_as_percent_of_the_mean_size": 15.3, "mean_absolute_difference_in_changes_between_members_as_percent_of_their_mean_size": 25.4}, "ωB97M-V against r²SCAN+rVV10": {"on_each_member's_sign": {"agree": 3, "disagree": 0}, "on_each_pair's_order": {"agree": 3, "disagree": 0}, "mean_difference": -0.203, "mean_absolute_difference_as_percent_of_the_mean_size": 4.0, "mean_absolute_difference_in_changes_between_members_as_percent_of_their_mean_size": 4.8}, "RPBE against r²SCAN+rVV10": {"on_each_member's_sign": {"agree": 3, "disagree": 0}, "on_each_pair's_order": {"agree": 3, "disagree": 0}, "mean_difference": -2.31, "mean_absolute_difference_as_percent_of_the_mean_size": 45.2, "mean_absolute_difference_in_changes_between_members_as_percent_of_their_mean_size": 20.6}}}]}